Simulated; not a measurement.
{"formula": "AgTcCl5", "space_group": "P-1", "property": "magnetic ground state among collinear orders", "method": {"name": "r²SCAN+rVV10", "program": "dft", "known_error": "On insulators without a U in our tests, it told rightly whether a magnet has a net moment or is an antiferromagnet in 124 of 135, missed measured ordered moments by 0.4 μB on average, and gave an order to 9 of 22 that really have none. Its competing phases and elements may have used any of our builds. Put on one zero, their energies agreed within 0.13 meV per atom in nine of ten, but about one magnetic run in fifty ended in another state."}, "notes": ["The moments are spins alone, and a site's is that within a sphere whose radius is about 0.4 of its atom's shortest bond. That holds only a third to three quarters of a 4d or 5d ion's spin.", "A label such as Tc1 counts that element's sites, in the structure's order.", "Without a U, the gap in r²SCAN+rVV10 of a compound with moments on an open d shell can be several times too narrow."], "caution": "Some of these results are doubtful; see the notes after them.", "values": {"magnetic_order": "antiferromagnetic", "kind_of_order_is_decided_in_this_method": true, "net_moment_μB_per_formula_unit": 0.0, "site_moments_μB": {"Tc1": [1.96, -1.96], "Tc2": [1.95, -1.95], "Cl4": [0.06, -0.06], "Cl2": [0.06, -0.06], "Cl1": [0.08, -0.08], "Cl5": [0.08, -0.08]}, "list_of_orders": [{"order": "the ground state's order (spins opposed in none of the Tc–Tc pairs at 4.35 Å, all at 6.82 Å and half at 7.13 Å)", "energy_meV_per_magnetic_atom": -9.3}, {"order": "spins opposed in half of the Tc–Tc pairs at 4.35 Å, all at 6.82 Å and half at 7.13 Å", "energy_meV_per_magnetic_atom": -8.8}, {"order": "spins opposed in all of the Tc–Tc pairs at 4.35 Å, all at 6.82 Å and half at 7.13 Å", "energy_meV_per_magnetic_atom": -7.5}, {"order": "spins opposed in all of the Tc–Tc pairs at 4.35 Å, none at 6.82 Å and all at 7.13 Å", "energy_meV_per_magnetic_atom": -4.0}, {"order": "parallel spins", "energy_meV_per_magnetic_atom": 0}]}, "structure": {"cell": {"a": 6.815, "b": 7.8, "c": 8.068, "alpha": 104.12, "beta": 112.53, "gamma": 103.06}, "sites": [["Ag", "2i", 0.2312, 0.8034, 0.6891], ["Tc", "1a", 0, 0, 0], ["Tc", "1h", 0.5, 0.5, 0.5], ["Cl", "2i", 0.0142, 0.0381, 0.7264], ["Cl", "2i", 0.2224, 0.4272, 0.6026], ["Cl", "2i", 0.2338, 0.3317, 0.1627], ["Cl", "2i", 0.3123, 0.8998, 0.0665], ["Cl", "2i", 0.4124, 0.7632, 0.4593]], "relaxed_in": "r²SCAN+rVV10", "starting_structure": "a calculated one from the Alexandria database"}, "ground_state": {"method": "r²SCAN+rVV10", "program": "dft", "energy_above_hull_meV_per_atom": 53}, "notes_on_the_results": {"notes": ["By their coarse meshes of k-points, the list's energies can be several meV off.", "The crystal's relaxation began in space group C2/c with 14 atoms in the primitive cell, and didn't keep that symmetry.", "Spins are parallel out to 4.35 Å, and opposed in all of the Tc1–Tc2 pairs at 6.80 Å and in all of the Tc1–Tc1 pairs at 6.81 Å. The spins form alternating (1 −1 0) layers, 5.6 Å apart.", "This is the lowest state found from 14 collinear starts. The list's distances and energies, per Tc, are from rougher runs with fewer k-points, on the structure to which parallel spins first relaxed. With the two compared states relaxed and with the full k-points, this state lies 9.5 meV per Tc below parallel spins. The list leaves out further states, from −2.9 up.", "Parallel spins gain 5.4 meV per Tc by a distortion that changes the crystal's symmetry, to which an opposed order led, and the comparison allows for that."]}}